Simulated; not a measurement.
{"conductor": "ScAl (CsCl type)", "space_group": "Pm-3m (221)", "shape": "a free-standing wire along [110]", "atoms_in_the_bare_cut's_repeat": "Al10Sc10", "nominal_diameter_nm_at_r²SCAN's_lattice": 1.01, "series": ["The wires of ScAl (CsCl type) along [110]"], "about": "The ballistic conductance counts the channels that are open along the current, with the atoms at rest. It's the most that this perfect periodic structure could pass, with ideal contacts, and isn't a resistivity: a real line conducts far less once it's longer than a mean free path, and roughness can scatter its surface's states most.", "method": "Plane-wave PAW DFT in VASP, in r²SCAN, PBEsol and RPBE, at 450 eV, with the datasets Al and Sc_sv, about 11 Å of vacuum and no dipole correction. The structure is r²SCAN's, and in PBEsol and RPBE it's scaled evenly to that method's own bulk volume, without being relaxed again. The self-consistent run, which gives the work function, has a Gaussian smearing of 0.06 eV, and k-points that span 60 Å or more. In its fixed potential we took the bands and their slopes at 42 k-points in r²SCAN, on a mesh that is 3 times as fine near the Fermi level. Our own script then continued each level linearly across its cell of that mesh, found the chemical potential at 300 K, and averaged the number of open channels over the electrons' energies. The bulk's values are calculated likewise, along the same direction. The nominal diameter and cross-section are those of a cylinder that holds the conductor's atoms at the bulk's mean volume for an atom. The excess energy is at 0 K, over as much of the bulk crystal as its atoms make. 1 fΩ m² is 10⁻¹⁵ Ω m², and one quantum is 77.5 µS.", "structure_found_by": "Of the round cuts of about this diameter through the crystal, we took the one that breaks the fewest bonds for its girth and keeps near the formula, by a count of bonds and not by DFT. It keeps r²SCAN's bulk lattice along its axis, in the shortest repeat. PBEsol relaxed all its atoms, both as cut and from a shaken start with no symmetry. The shaken one ended no lower, to within 7 meV, so r²SCAN then relaxed the other. Longer repeats and other packings weren't searched, so it needn't be the lowest form, and a real wire might reconstruct or break up. r²SCAN's relaxation has 0.1 eV of smearing, and k-points that span 80 Å or more. With those it also tried a start with parallel moments and one with mixed signs. The cell is 0.260 eV lower with moments, so it was relaxed again with them, and the other methods start from those. Each method's final run also started from larger moments, whose state is taken, with no further relaxation, if it's over 3 meV lower. r²SCAN was also searched again with its final run's settings, from parallel and mixed moments, and the lowest settled state is taken if it's over 3 meV lower, in that method alone and with no further relaxation. Another magnetic order may be lower still.", "tests": "Our sums gave free electrons' exact conductance within 1% in one, two and three dimensions, but they can miscount at a node or a small gap, usually upwards, unless the mesh there is very fine. Several metals' bulk conductances are within about 1% of those that a second code, our DFT code, gave by another method, and CoSi's and CuAl2's within 3%. A finer mesh moved most tested bulks' by at most about 1%. In six wires, of Cu, Ru, Mo, NiAl, CoSi and NbAs, a cutoff of 600 eV, 5 Å more vacuum or denser k-points in the self-consistent run moved r²SCAN's conductance by at most 1.3%, its excess energy by 0.2% and its work function by 0.09 eV (2%). Two other settings matter more. ", "lab_check": "The conductance hasn't been checked against measurements. The work functions missed our check, on 24 clean faces of ten elements, in films of 1.5 nm or more, against Derry, Kern and Worth's recommended values (as arXiv:1902.07811 quotes them). On average r²SCAN's were 0.28 eV (5.9%) off, PBEsol's 0.20 eV (4.2%) and RPBE's 0.41 eV (8.7%), mostly too low, where our mark was 5%. Their changes between faces were 38 to 43% off, against a mark of 35%, though about 89% had the right sign.", "doubts": ["Some of these results are doubtful; see the notes after them."], "results": {"r²SCAN": {"ballistic_conductance_along": {"[110]": {"in_quanta_of_2e2_over_h": 0.254, "per_area_of_the_cross_section_per_fOhm_m2": 0.0245, "the_bulk's_per_fOhm_m2": 0.387, "over_the_bulk's": 0.0633, "quanta_with_the_chemical_potential_shifted_by_eV": {"-0.2": 2.61, "-0.1": 1.56, "+0.1": 1.62, "+0.2": 2.81}, "conductivity_over_the_bulk's_if_all_states_had_one_lifetime": 0.0171}}, "gap_eV": 0.12, "density_of_states_at_the_chemical_potential_per_eV_and_atom_of_the_conductor": 0.108, "the_bulk's_density_of_states": 0.358, "work_function_eV": 3.53, "excess_energy_eV_per_atom": 0.748, "excess_energy_per_nominal_surface_J_m2": 1.58, "moments_in_the_atoms'_spheres_muB": {"least": -0.02, "most": 0.58, "sum": 2.34}}, "PBEsol": {"lengths_scaled_by": 0.992, "ballistic_conductance_along": {"[110]": {"in_quanta_of_2e2_over_h": 3.81, "per_area_of_the_cross_section_per_fOhm_m2": 0.373, "the_bulk's_per_fOhm_m2": 0.381, "over_the_bulk's": 0.978, "quanta_with_the_chemical_potential_shifted_by_eV": {"-0.2": 1.42, "-0.1": 3.26, "+0.1": 3.13, "+0.2": 3.45}, "percent_in_the_up_spin": 64, "conductivity_over_the_bulk's_if_all_states_had_one_lifetime": 0.345}}, "density_of_states_at_the_chemical_potential_per_eV_and_atom_of_the_conductor": 0.975, "the_bulk's_density_of_states": 0.38, "work_function_eV": 3.53, "excess_energy_eV_per_atom": 0.782, "excess_energy_per_nominal_surface_J_m2": 1.68, "moments_in_the_atoms'_spheres_muB": {"least": 0.0, "most": 0.28, "sum": 1.1}}, "RPBE": {"lengths_scaled_by": 1.011, "ballistic_conductance_along": {"[110]": {"in_quanta_of_2e2_over_h": 1.81, "per_area_of_the_cross_section_per_fOhm_m2": 0.17, "the_bulk's_per_fOhm_m2": 0.388, "over_the_bulk's": 0.438, "quanta_with_the_chemical_potential_shifted_by_eV": {"-0.2": 2.28, "-0.1": 2.88, "+0.1": 2.96, "+0.2": 3.38}, "percent_in_the_up_spin": 60, "conductivity_over_the_bulk's_if_all_states_had_one_lifetime": 0.153}}, "density_of_states_at_the_chemical_potential_per_eV_and_atom_of_the_conductor": 0.535, "the_bulk's_density_of_states": 0.407, "work_function_eV": 3.42, "excess_energy_eV_per_atom": 0.659, "excess_energy_per_nominal_surface_J_m2": 1.36, "moments_in_the_atoms'_spheres_muB": {"least": -0.01, "most": 0.5, "sum": 2.06}}}, "agreement_on_the_conductance_per_area": {"[110]": {"range_across_methods_as_percent_of_their_mean": 184, "it_is": "within 3% of the bulk's in at least one method"}}, "inside_the_wire": {"about": "In r²SCAN.", "a_bond_joins_atoms_of_the_ideal_cut_within_A": 3.51, "percent_of_the_bulk's_bonds_lost": 30, "mean_change_in_a_bond's_length_percent": -1.1, "widest_distance_across_between_nuclei_A": 8.5, "percent_of_atoms_that_lost_a_bond": 80}, "structure_in_r²SCAN": {"repeat_A": [[4.7708, 0.0, 0.0]], "currents'_directions": {"[110]": [1.0, 0.0, 0.0]}, "atoms_A": [["Sc", 2.386, 3.86, 9.413], ["Al", 0.0, 3.898, 7.594], ["Sc", 0.0, 6.04, 9.413], ["Al", 2.385, 6.002, 7.595], ["Al", 0.001, 3.56, 11.17], ["Sc", 2.386, 3.488, 6.026], ["Sc", 0.0, 1.416, 9.322], ["Al", 2.385, 6.34, 11.17], ["Al", 2.386, 1.238, 7.858], ["Sc", 0.0, 6.412, 6.026], ["Al", 2.386, 1.504, 10.973], ["Sc", 0.0, 1.417, 6.164], ["Sc", 2.386, 3.846, 12.62], ["Sc", 2.385, 8.484, 9.322], ["Al", 0.0, 4.009, 4.595], ["Al", 0.0, 8.662, 7.858], ["Sc", -0.001, 6.053, 12.62], ["Al", 2.385, 5.891, 4.596], ["Al", 0.0, 8.396, 10.974], ["Sc", 2.385, 8.483, 6.164]], "their_moments_muB": [0.07, 0.0, 0.07, 0.0, 0.0, 0.3, 0.16, 0.0, -0.02, 0.3, 0.0, 0.58, 0.08, 0.16, -0.01, -0.02, 0.08, -0.01, 0.0, 0.58]}, "notes_on_the_results": {"doubts": ["It has moments in r²SCAN, unlike the bulk in these runs. r²SCAN tends to overestimate a metal's moments, so they may be too large or spurious.", "In r²SCAN it has a gap, so only thermal carriers conduct, and their number is very unsure, as these functionals usually underestimate gaps. The work function is then counted from within that gap.", "In RPBE the conductance changes by over half within 0.1 eV of the chemical potential, so a small error in the levels would move it much."]}, "run_times": ["r²SCAN relaxation of a bulk crystal, in VASP, 2 runs (2 atoms): 13 to 19 s each on 16 vCPUs (AMD EPYC, Intel Xeon).", "r²SCAN bands of a bulk crystal, in VASP (2 atoms): 175 s on 16 vCPUs (Intel Xeon).", "PBEsol relaxation of a bulk crystal, in VASP, 2 runs (2 atoms): 6 to 12 s each on 16 vCPUs (AMD EPYC, Intel Xeon).", "PBEsol bands of a bulk crystal, in VASP (2 atoms): 83 s on 16 vCPUs (AMD EPYC).", "RPBE relaxation of a bulk crystal, in VASP, 2 runs (2 atoms): 6 to 14 s each on 16 vCPUs (AMD EPYC, Intel Xeon).", "RPBE bands of a bulk crystal, in VASP (2 atoms): 83 s on 16 vCPUs (Intel Xeon).", "PBEsol relaxation of a wire, in VASP, 2 runs (20 atoms): 192 to 472 s each on 32 vCPUs (AMD EPYC).", "r²SCAN relaxation of a wire, in VASP, 2 runs (20 atoms): 579 to 1,620 s each on 32 vCPUs (AMD EPYC).", "r²SCAN single point of a wire, in VASP, 5 runs (20 atoms): 651 to 2,888 s each on 32 vCPUs (AMD EPYC, Intel Xeon).", "r²SCAN bands of a wire, in VASP (20 atoms): 3,605 s on 32 vCPUs (AMD EPYC).", "r²SCAN single point of a bulk crystal, in VASP (2 atoms): 58 s on 16 vCPUs (Intel Xeon).", "PBEsol bands of a wire, in VASP (20 atoms): 1,857 s on 32 vCPUs (AMD EPYC).", "PBEsol single point of a wire, in VASP (20 atoms): 345 s on 32 vCPUs (AMD EPYC).", "PBEsol single point of a bulk crystal, in VASP (2 atoms): 52 s on 16 vCPUs (AMD EPYC).", "RPBE bands of a wire, in VASP (20 atoms): 1,548 s on 32 vCPUs (AMD EPYC).", "RPBE single point of a wire, in VASP (20 atoms): 227 s on 32 vCPUs (AMD EPYC).", "RPBE single point of a bulk crystal, in VASP (2 atoms): 28 s on 16 vCPUs (Intel Xeon)."]}